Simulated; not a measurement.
{"material": "amorphous Zn₄₆In₂₆Si₁₅Ga₁₃ oxide", "nominal_atomic_percent": {"Ga": 5.54, "In": 11.09, "O": 57.36, "Si": 6.4, "Zn": 19.62}, "how_its_cells_were_made": "The learned potential PET-MAD-S 1.6 cooled 6 melts of about 100 atoms (starting temperature 2800 to 3300 K) at 61 to 72 K/ps, with its pressure corrected to DFT's, to 45% of their starting temperature, and then to 300 K in a few ps. VASP, in r²SCAN+rVV10 without spin, then relaxed each glass's atoms and volume at 0 K. Springs kept the hot anions from pairing. So fast a quench leaves more disorder than a real glass has, and the composition may really crystallise or unmix.", "cell": "Number 3 of 6. One cell's values scatter about the glass's.", "atoms_in_the_cell": {"Ga": 6, "In": 10, "O": 55, "Si": 6, "Zn": 19}, "structure": {"method": "A learned potential's quench, last relaxed in r²SCAN+rVV10 by our DFT code.", "cubic_cell_side_angstrom": 10.605, "positions_angstrom": {"Ga": [[7.82, 1.41, 0.3], [5.86, 9.57, 7.75], [5.78, 4.55, 7.19], [1.05, 6.81, 5.36], [4.44, 2.67, 4.7], [5.33, 1.72, 9.0]], "In": [[5.74, 7.06, 9.14], [8.62, 6.86, 7.35], [8.39, 5.89, 0.91], [10.43, 0.68, 9.67], [1.69, 1.01, 3.7], [6.59, 4.2, 2.81], [8.85, 7.1, 4.09], [8.32, 3.89, 8.62], [0.99, 6.59, 1.72], [4.85, 0.85, 1.94]], "O": [[8.49, 9.0, 3.35], [6.97, 7.54, 0.3], [2.12, 4.95, 2.38], [4.64, 8.88, 8.99], [7.21, 8.42, 8.19], [3.3, 10.57, 0.83], [3.53, 1.31, 8.92], [6.87, 10.6, 5.02], [7.16, 5.61, 8.4], [3.0, 2.76, 3.43], [4.99, 8.97, 6.26], [0.84, 2.21, 10.55], [9.54, 5.03, 9.93], [1.05, 2.18, 7.2], [2.76, 7.47, 5.15], [5.99, 1.38, 0.14], [2.2, 9.72, 7.6], [9.66, 4.8, 7.12], [6.54, 10.25, 2.33], [7.18, 3.38, 6.73], [8.74, 0.85, 3.43], [1.47, 4.97, 5.49], [9.24, 1.92, 6.04], [2.3, 8.28, 1.86], [7.47, 6.21, 2.79], [0.22, 6.68, 3.71], [3.71, 3.27, 0.89], [10.27, 7.71, 6.12], [0.81, 10.42, 2.18], [4.05, 1.3, 5.81], [3.53, 10.47, 3.49], [4.6, 4.13, 5.74], [4.65, 4.83, 2.87], [5.69, 2.26, 3.35], [8.66, 2.04, 9.38], [10.12, 0.1, 7.7], [5.43, 3.52, 8.76], [2.41, 6.66, 7.79], [8.81, 2.45, 1.48], [0.16, 2.55, 3.43], [0.78, 0.33, 5.38], [6.34, 0.7, 7.86], [6.88, 4.36, 0.74], [10.14, 4.94, 1.91], [2.25, 4.28, 8.73], [8.36, 3.55, 3.84], [1.21, 9.68, 10.31], [4.17, 5.86, 9.81], [5.27, 7.98, 3.64], [1.67, 6.34, 10.31], [9.73, 8.03, 8.71], [7.58, 6.59, 5.59], [9.84, 7.61, 0.98], [8.83, 10.38, 0.24], [5.05, 6.3, 6.99]], "Si": [[10.57, 1.15, 6.51], [2.67, 5.8, 9.15], [7.57, 10.35, 3.58], [1.93, 9.74, 1.18], [3.39, 3.98, 2.34], [9.19, 2.35, 3.07]], "Zn": [[8.78, 3.87, 5.69], [9.71, 9.42, 1.79], [3.08, 9.99, 9.4], [0.42, 8.96, 7.46], [3.4, 5.62, 5.94], [3.33, 8.25, 7.03], [10.37, 3.62, 0.55], [2.69, 0.99, 7.09], [0.66, 4.45, 3.63], [2.55, 2.72, 9.9], [7.38, 1.4, 6.37], [0.94, 4.14, 7.23], [8.26, 8.75, 9.89], [4.86, 10.35, 4.94], [6.35, 7.86, 2.12], [10.55, 6.73, 9.72], [3.41, 8.38, 3.5], [5.17, 4.3, 10.55], [5.78, 7.31, 5.38]]}}, "density": {"method": "The volume that VASP's r²SCAN+rVV10 gave after the learned potential's quench.", "known_error": "It was 4% from the measured density (root mean square) in 45 oxide glasses and dense films.", "g_per_cm3": 5.37}, "thermal_conductivity": {"method": "Calculated by the harmonic theory of Allen and Feldman, in r²SCAN+rVV10 without spin, by our plane-wave PAW DFT code. That relaxed the cell's atoms again at its volume, to 0.003 eV/Å, and found its force constants by perturbation theory, at 500 eV and Γ. They were interpolated to 4×4×4 wavevectors, with the long-ranged forces of the Born charges. A mode's diffusivity sums its couplings to the others by the heat flux, and we gave that sum's delta function a Gaussian's standard deviation of 1.1 meV, which is four spacings of the lower half of the modes. The modes have Bose–Einstein statistics, and the structure is frozen at every temperature. Anharmonicity, the long free paths of sound waves, any electrons' heat and a film's interfaces are left out.", "known_error": "It usually reads low, and it failed its check on films. For about 55 bulk oxide glasses at room temperature, it gave a median 0.8 of the measured value, and 0.65 to 1.1 for eight in ten. About a quarter of those were measured as diffusivities, which we multiplied by our own heat capacities. For 19 oxide and nitride films the median was 0.8 too, but that range was 0.5 to 1.6, and it predicted the changes between one laboratory's films no better than assuming none. In–Zn and In–Ga–Zn oxides read 0.45 to 0.75, and no oxide of Hf or Zr could be checked. Other temperatures are nearly unchecked, and the cold values can be much lower still, as Si₃N₄'s was at 100 K.", "at_300_k_w_per_m_k": 0.748, "along_x_y_and_z_at_300_k_w_per_m_k": [0.788, 0.715, 0.741], "by_temperature_w_per_m_k": {"100 K": 0.463, "150 K": 0.584, "200 K": 0.661, "250 K": 0.712, "300 K": 0.748, "400 K": 0.792, "500 K": 0.816, "600 K": 0.831}}, "dielectric_response": {"method": "Perturbation theory in r²SCAN+rVV10 by our DFT code, on a shifted 2×2×2 mesh, with the ions' part from the harmonic modes at Γ. One soft mode can dominate that part in a cell.", "known_error": "These weren't themselves checked against measurements. In 356 oxide cells both constants were a median 2% above those of a method in VASP, whose static constant erred by about 25% against measured oxides. That one was 1.6 to 1.8 times too high for five of nine films with much La or Zr, and only 0.4 to 0.6 of the four highest measured constants, those of Nb₂O₅, SrTa₂O₆, LaLuO₃ and a bismuth borate.", "electronic_dielectric_constant": 3.71, "static_dielectric_constant": 12.1, "mean_born_charges_e": {"Ga": 2.79, "In": 3.19, "O": -1.97, "Si": 3.24, "Zn": 2.13}}, "run_times": ["r²SCAN+rVV10 relaxation, perturbation theory with a field and Allen–Feldman sums in our DFT code (96 atoms): 481 s on 16 vCPUs (AMD EPYC)."]}